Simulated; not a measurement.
{"formula": "Cs4CaGe3Br12", "space_group": "Im-3m", "property": "electric field gradients and quadrupole couplings", "method": {"name": "r²SCAN+rVV10", "program": "dft", "known_error": "In our tests on 74 crystals, 83 quadrupole couplings of various elements lay typically 10% from the measured ones, and within 25% four times in five, though small ones can be far off."}, "notes": ["The gradients are for atoms at rest. Vzz is the tensor's principal value of largest size. A coupling is the size of eQVzz/h, for the isotope's tabulated quadrupole moment Q (Stone, IAEA, INDC(NDS)-0833, 2021). A site's number counts its element's sites in the structure's order.", "The remaining notes are on the crystal's structure and ground state.", "The gap of a halide in r²SCAN+rVV10 is typically 25 to 35% too narrow, by our tests."], "structure": {"cell": {"a": 11.09}, "sites": [["Cs", "8c", 0.25, 0.25, 0.25], ["Ca", "2a", 0, 0, 0], ["Ge", "6b", 0, 0.5, 0.5], ["Br", "12d", 0.25, 0, 0.5], ["Br", "12e", 0.2537, 0, 0]], "relaxed_in": "r²SCAN+rVV10", "starting_structure": "a calculated one from the Alexandria database"}, "values": {"sites": {"Cs": {"Vzz_1e21_V_per_m2": 0.47, "asymmetry": 0.0, "isotope": "133Cs", "quadrupole_coupling_size_MHz": 0.039, "highest_NQR_line_MHz": 0.008}, "Ca": {"Vzz_1e21_V_per_m2": 0.0}, "Ge": {"Vzz_1e21_V_per_m2": 1.41, "asymmetry": 0.0, "isotope": "73Ge", "quadrupole_coupling_size_MHz": 6.7, "highest_NQR_line_MHz": 1.12}, "Br1": {"Vzz_1e21_V_per_m2": 30.0, "asymmetry": 0.0, "Vzz_axis": "along ⟨100⟩ (towards a neighbouring Ge)", "isotope": "79Br", "quadrupole_coupling_size_MHz": 224, "highest_NQR_line_MHz": 112}, "Br2": {"Vzz_1e21_V_per_m2": 17.2, "asymmetry": 0.0, "Vzz_axis": "along ⟨100⟩ (along its bonds to Ca and Ge)", "isotope": "79Br", "quadrupole_coupling_size_MHz": 128, "highest_NQR_line_MHz": 64.2}}}, "ground_state": {"method": "r²SCAN+rVV10", "program": "dft", "energy_above_hull_meV_per_atom": 20, "magnetic_order": "none"}, "notes_on_the_results": {"notes": ["By Löwdin's projections, Br1's p orbital along the axis of Vzz holds 1.57 electrons, and the two across it 1.88 each on average; Br2's p orbital along the axis of Vzz holds 1.68 electrons, and the two across it 1.86 each on average. These counts move charge from anions to cations, so they compare only between sites with like neighbours, and to about 0.03 electron. In our tests such counts followed large changes of a gradient, but not always those of about 10%."]}, "run_times": {"this_property": ["r²SCAN+rVV10 single point with electric field gradients (20 atoms, 4×4×4 k-mesh): 41 s on 4 vCPUs (Intel Xeon).", "r²SCAN+rVV10 single point (20 atoms, 4×4×4 k-mesh): 71 s on 4 vCPUs (Intel Xeon).", "Together these used 7.5 vCPU-minutes."]}}